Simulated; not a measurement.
{"title": "On amorphous AlF₃, one Al atom takes 2 C₂H₅ in exchange for the surface's halide", "sort": "ligand exchange", "process": "A model of a step in thermal atomic layer etching. Materials and reagents are varied systematically, so this pair needn't be a known or workable etch.", "surface": "amorphous AlF₃. The reacting atom is one of the top Al atoms, chosen for its low coordination. It starts with 5 F as neighbours, of which 1 F is terminal.", "notation": "Each energy is that of its equation's right side less the left, so it's negative where energy is released. What isn't in square brackets is a gas.", "series": [{"series": "On fluorides and fluorinated surfaces, a metal atom takes 2 C₂H₅ in exchange for the surface's halide", "what_changes": "the surface", "here": "amorphous AlF₃"}, {"series": "On surfaces of AlF₃, a metal atom takes 2 C₂H₅ in exchange for the surface's halide", "what_changes": "the face or the site", "here": "amorphous AlF₃"}, {"series": "On amorphous AlF₃, one Al atom takes 2 of an anionic ligand in exchange for the surface's halide", "what_changes": "the ligand", "here": "C₂H₅"}, {"series": "On amorphous AlF₃, one Al atom takes one C₂H₅ after another", "what_changes": "their number", "here": 2}], "method": {"slab": "The slab is the lowest of 16 melts that were quenched within about 25 ps by the learned potential PET-MAD with D3(BJ). Both its sides were relaxed in r²SCAN+rVV10 before its lowest atoms were held. For this record DFT relaxed all but the 46 held atoms of the slab's 104 (Al₂₆F₇₈), in a periodic cell of 11.80 by 11.80 Å at 90° (1.39 nm²) that is 30 Å high.", "dft": "Plane-wave PAW DFT in our DFT code, with a cutoff of 570 eV (around which the plane waves fade out), the Γ point alone, Gaussian smearing of 0.02 eV and a dipole correction. Each gas is one molecule in a box, at the same cutoff. Structures were converged on r²SCAN+rVV10's own forces, to 0.03 eV/Å unless a doubt says otherwise, by our optimiser, in which a learned potential only chooses the next point. Each energy is then a single point with a search for lower electronic states, magnetic ones included. The values in HSE06-D3(BJ), rev-vdW-DF2, RPBE and ωB97M-V are such single points on r²SCAN+rVV10's structures, and not those methods' own minima or saddles. RPBE has no dispersion term, so can put a state that dispersion binds, as it does a large adsorbed molecule, far too high.", "search": "Each changed surface was searched with the potential PET-MAD-S 1.6, learned from r²SCAN without spin, with D3(BJ) added, in 144 to 576 relaxations from random starts, short hot dynamics, ligands placed anew and hops of anions. Only forms in which every ligand is whole and bonded to the reacting atom, and no other metal atom has moved by over 1.6 Å, were counted. Those counts include a deeper search, from new starts and with more moves of anions, for the surface with 2 C₂H₅ on its Al atom and 2 F fewer and the surface without its Al atom and 3 F. The vacancy was also searched without the limit on moves, which gained 0.1 eV at most. Molecules' shapes and spins were searched with the learned potential OrbMol-v2. DFT relaxed the lowest one or few of each, and its own lowest is given. A lower form may exist."}, "known_errors": ["This sort missed our check against the temperatures at which chlorosilanes and TiCl₄ begin to etch fluoride powders, which tests only an order. Over 17 cases, the energy of an atom's whole removal from one flat face in r²SCAN+rVV10 put 28 of 38 like pairs (74%) in the measured order, where the mark was 75% and chance gives 50%. Those cases rest on seven slabs, and no other ligand or sort of surface was tested.", "A search with twice the effort and another seed led DFT to a form of one of the changed surfaces over 0.1 eV lower in 11 of 46 repeated cases (by up to 1.33 eV). Those repeats were made without any deeper search. On halides, slabs with 1.5 to 2.1 times the atoms changed 12 cases' energies by 0.076 eV on average (2.1% of their mean size), and by at most 0.22. VASP, on the same structures and where it found the same total moments, changed 26 cases' energies by 0.035 eV on average (1.3% of their mean size), and by at most 0.18. A finer k-mesh changed 24 cases' energies by 0.007 eV on average (0.2% of their mean size), and by at most 0.08.", "With two or more ligands on the atom, one search alone can miss a far lower form. ", "Molecules and crystals passed our check of the changes between like cases, against measured or tabulated enthalpies, which include the vibrations that these energies lack. r²SCAN+rVV10's mean errors, with their shares of the enthalpies' mean size, were 0.17 eV (5%) for 19 sublimations of halides, 0.10 eV (9%) for 13 gaseous dimers and adducts, 0.31 eV (33%) for 9 gas reactions that each exchange two to four F for Cl (half of it from InF₃ alone) and 0.33 eV (35%) for 4 reactions that form gaseous acetylacetonates. In the first two groups its values mostly lie above the enthalpies. On r²SCAN+rVV10's structures the four shares were 4, 8, 50 and 52% in HSE06-D3(BJ); 11, 10, 39 and 46% in rev-vdW-DF2; 43, 42, 41 and 53% in RPBE; 4, 5, 35 and 24% in ωB97M-V.", "Energies are electronic ones, extrapolated to no smearing, with no zero-point, thermal or entropy terms and no spin–orbit coupling. They hold for this slab and coverage, and the slab's size wasn't varied for this case.", "These are differences between minima. No barrier was calculated, nor any decomposition of the ligands, and each gas is the one written molecule, though some would condense or form larger ones."], "doubts": ["An amorphous surface has many unlike sites, and this is one site of one small model."], "values": [{"quantity": "energy to take up the last ligand from its acid", "definition": "[the surface with 1 C₂H₅ on its Al atom and 1 F fewer] + C₂H₆ → [the surface with 2 C₂H₅ on its Al atom and 2 F fewer] + HF", "eV": {"r²SCAN+rVV10": 3.2, "HSE06-D3(BJ)": 2.89, "rev-vdW-DF2": 2.96, "RPBE": 3.11, "ωB97M-V": 3.1}, "agreement": "The 4 methods with dispersion agree on the sign, and span 0.31 eV, or 10% of r²SCAN+rVV10's value. RPBE, without dispersion, has the same sign as r²SCAN+rVV10."}, {"quantity": "energy for the atom to leave with its ligands", "definition": "[the surface with 2 C₂H₅ on its Al atom and 2 F fewer] → [the surface without its Al atom and 3 F] + AlF(C₂H₅)₂", "eV": {"r²SCAN+rVV10": 3.19, "HSE06-D3(BJ)": 2.94, "rev-vdW-DF2": 2.68, "RPBE": 1.15, "ωB97M-V": 3.07}, "agreement": "The 4 methods with dispersion agree on the sign, and span 0.51 eV, or 16% of r²SCAN+rVV10's value. RPBE, without dispersion, has the same sign as r²SCAN+rVV10."}, {"quantity": "energy for the atom to leave as its plain halide", "definition": "[the starting surface] → [the surface without its Al atom and 3 F] + AlF₃", "eV": {"r²SCAN+rVV10": 4.39, "HSE06-D3(BJ)": 3.93, "rev-vdW-DF2": 3.69, "RPBE": 2.43, "ωB97M-V": 4.2}, "agreement": "The 4 methods with dispersion agree on the sign, and span 0.70 eV, or 16% of r²SCAN+rVV10's value. RPBE, without dispersion, has the same sign as r²SCAN+rVV10."}, {"quantity": "energy of the whole removal from this site", "definition": "[the starting surface] + 2 C₂H₆ → [the surface without its Al atom and 3 F] + AlF(C₂H₅)₂ + 2 HF", "eV": {"r²SCAN+rVV10": 8.4, "HSE06-D3(BJ)": 7.67, "rev-vdW-DF2": 7.5, "RPBE": 6.22, "ωB97M-V": 8.08}, "agreement": "The 4 methods with dispersion agree on the sign, and span 0.90 eV, or 11% of r²SCAN+rVV10's value. RPBE, without dispersion, has the same sign as r²SCAN+rVV10."}, {"quantity": "dimerisation energy of the product", "definition": "2 AlF(C₂H₅)₂ → (AlF(C₂H₅)₂)₂", "eV": {"r²SCAN+rVV10": -2.04, "HSE06-D3(BJ)": -1.92, "rev-vdW-DF2": -1.75, "RPBE": -1.28, "ωB97M-V": -1.96}, "agreement": "The 4 methods with dispersion agree on the sign, and span 0.29 eV, or 14% of r²SCAN+rVV10's value. RPBE, without dispersion, has the same sign as r²SCAN+rVV10."}, {"quantity": "energy to take up the last ligand from another reagent", "definition": "[the surface with 1 C₂H₅ on its Al atom and 1 F fewer] + Zn(C₂H₅)₂ → [the surface with 2 C₂H₅ on its Al atom and 2 F fewer] + ZnF(C₂H₅)", "eV": {"r²SCAN+rVV10": 1.88, "HSE06-D3(BJ)": 1.68, "rev-vdW-DF2": 1.69, "RPBE": 1.83, "ωB97M-V": 1.84}, "agreement": "The 4 methods with dispersion agree on the sign, and span 0.20 eV, or 11% of r²SCAN+rVV10's value. RPBE, without dispersion, has the same sign as r²SCAN+rVV10."}, {"quantity": "energy of the whole removal from this site by that reagent", "definition": "[the starting surface] + 2 Zn(C₂H₅)₂ → [the surface without its Al atom and 3 F] + AlF(C₂H₅)₂ + 2 ZnF(C₂H₅)", "eV": {"r²SCAN+rVV10": 5.76, "HSE06-D3(BJ)": 5.24, "rev-vdW-DF2": 4.96, "RPBE": 3.66, "ωB97M-V": 5.55}, "agreement": "The 4 methods with dispersion agree on the sign, and span 0.80 eV, or 14% of r²SCAN+rVV10's value. RPBE, without dispersion, has the same sign as r²SCAN+rVV10."}], "notes": ["In the search for the surface with 2 C₂H₅ on its Al atom and 2 F fewer, the learned potential met a form 0.79 eV below its own lowest, in which a ligand was no longer bonded to the reacting atom, and which DFT didn't calculate (DFT met a form 0.34 eV lower in which a ligand was no longer bonded to the reacting atom). That form was passed over, so the state may be metastable."], "states": {"about": "All of these are r²SCAN+rVV10's, unless a key names another method. An atom's number is its place in the cell, and a bonded neighbour is any atom within about 1.3 times the sum of the covalent radii. A slab's gap and edges are those of the whole thin slab at its k-points, surface states and underside included, so they aren't the material's own. Where a molecule has no bound empty level, its LUMO is a state of its box. The dipole is the whole cell's, and is positive where its positive end is on top. Numbers differ from state to state. Positions are those of the reacting atom, its ligands and their bonded neighbours, or of the atoms around a vacancy, with the vacuum along +z.", "each": [{"state": "the starting surface", "formula": "Al₂₆F₇₈", "bonded_neighbours_Å": {"Al17": "F99 1.64, F79 1.80, F37 1.80, F102 1.83, F95 1.86"}, "bonds_that_tie_it_to_the_surface_Å": {"Al17": [1.8, 1.8, 1.83, 1.86]}, "bader_charges_e": {"Al17": 2.64}, "gap_eV": {"r²SCAN+rVV10": 6.56, "HSE06-D3(BJ)": 7.94}, "band_edges_from_the_vacuum_eV": {"r²SCAN+rVV10": {"highest_filled": -9.36, "lowest_empty": -2.8}, "HSE06-D3(BJ)": {"highest_filled": -10.57, "lowest_empty": -2.63}}, "dipole_e_Å": 0.62, "positions_Å": "Al17 8.90 16.93 15.01; F37 7.12 16.92 14.73; F79 10.69 17.07 14.83; F95 8.91 18.77 14.82; F99 8.87 16.38 16.55; F102 8.98 15.66 13.69"}, {"state": "the surface with 1 C₂H₅ on its Al atom and 1 F fewer", "formula": "Al₂₆C₂H₅F₇₇", "bonded_neighbours_Å": {"Al17": "F79 1.82, F37 1.83, F101 1.87, F95 1.90, C104 1.93"}, "bonds_that_tie_it_to_the_surface_Å": {"Al17": [1.82, 1.83, 1.87, 1.9]}, "ligands'_bonds_to_metal_atoms_Å": ["C₂H₅: C104–Al17 1.93"], "rise_from_its_starting_place_Å": 0.08, "bader_charges_e": {"Al17": 2.55, "C104": -0.7, "sum over the ligands": -0.72}, "gap_eV": {"r²SCAN+rVV10": 4.71, "HSE06-D3(BJ)": 5.58}, "dipole_e_Å": 0.97}, {"state": "the surface with 2 C₂H₅ on its Al atom and 2 F fewer", "formula": "Al₂₆C₄H₁₀F₇₆", "other_starts_relaxed_by_dft_lie_higher_by_eV": [0.12], "bonded_neighbours_Å": {"Al17": "F37 1.79, F100 1.79, C110 1.94, C103 1.99"}, "bonds_that_tie_it_to_the_surface_Å": {"Al17": [1.79, 1.79]}, "ligands'_bonds_to_metal_atoms_Å": ["C₂H₅: C103–Al10 2.47, C103–Al17 1.99", "C₂H₅: C110–Al17 1.94"], "rise_from_its_starting_place_Å": 0.23, "bader_charges_e": {"Al17": 2.46, "C103": -0.75, "C110": -0.71, "sum over the ligands": -1.48}, "gap_eV": {"r²SCAN+rVV10": 4.59, "HSE06-D3(BJ)": 5.39}, "band_edges_from_the_vacuum_eV": {"r²SCAN+rVV10": {"highest_filled": -6.82, "lowest_empty": -2.22}, "HSE06-D3(BJ)": {"highest_filled": -7.44, "lowest_empty": -2.06}}, "dipole_e_Å": 1.13, "positions_Å": "Al10 11.57 17.55 13.42; Al17 8.56 15.91 15.25; F37 7.08 16.85 14.85; F100 8.74 15.35 13.55; C103 10.26 16.93 15.43; C104 10.72 17.46 16.79; H105 10.07 17.79 14.77; H106 10.96 16.17 15.06; H107 10.02 18.21 17.15; H108 11.70 17.94 16.74; H109 10.77 16.65 17.52; C110 8.07 14.47 16.44; C111 6.96 13.55 15.89; H112 8.97 13.88 16.65; H113 7.76 14.87 17.41; H114 7.25 13.10 14.94; H115 6.72 12.74 16.58; H116 6.04 14.11 15.70"}, {"state": "C₂H₆", "formula": "C₂H₆", "bonded_neighbours_Å": {"H1": "C2 1.09"}, "bader_charges_e": {"H1": -0.02, "C2": 0.06}}, {"state": "HF", "formula": "HF", "bonded_neighbours_Å": {"H1": "F2 0.92"}, "bader_charges_e": {"H1": 0.72, "F2": -0.72}}, {"state": "the surface without its Al atom and 3 F", "formula": "Al₂₅F₇₅", "other_starts_relaxed_by_dft_lie_higher_by_eV": [0.28, 0.29, 0.43, 0.45, 0.72], "bonded_neighbours_Å": {"F36": "Al21 1.72, Al14 1.96", "F92": "Al14 1.66", "Al10": "F100 1.73, F44 1.73, F66 1.75, F70 1.76, F59 1.83", "Al14": "F92 1.66, F35 1.85, F45 1.86, F66 1.86, F89 1.87, F36 1.96", "Al21": "F26 1.71, F36 1.72, F37 1.75, F42 1.80, F75 1.82", "Al23": "F76 1.71, F97 1.73, F59 1.74, F96 1.76, F34 1.80", "F96": "Al23 1.76, Al16 1.88", "Al16": "F30 1.63, F87 1.76, F88 1.80, F81 1.87, F96 1.88"}, "gap_eV": {"r²SCAN+rVV10": 6.15, "HSE06-D3(BJ)": 7.52}, "dipole_e_Å": 0.1, "positions_Å": "Al10 11.56 5.80 13.32; Al14 8.76 7.96 13.40; Al16 12.35 1.02 14.53; Al21 5.82 6.28 13.56; Al23 10.15 2.70 12.50; F36 7.53 6.43 13.46; F92 8.89 7.92 15.05; F96 10.89 2.07 13.97"}, {"state": "AlF(C₂H₅)₂", "formula": "AlC₄H₁₀F", "bonded_neighbours_Å": {"Al1": "F2 1.66, C3 1.95, C10 1.95"}, "bader_charges_e": {"Al1": 2.39, "F2": -0.89, "C3": -0.71, "C10": -0.71}, "homo_lumo_gap_eV": {"r²SCAN+rVV10": 5.49, "HSE06-D3(BJ)": 6.07}, "positions_Å": "Al1 7.94 8.82 8.05; F2 7.64 7.51 7.08; C3 8.34 10.51 7.17; C4 8.61 11.69 8.12; H5 7.51 10.75 6.50; H6 9.19 10.36 6.50; H7 7.76 11.89 8.77; H8 8.83 12.61 7.57; H9 9.47 11.50 8.77; C10 7.86 8.53 9.97; C11 7.52 7.10 10.42; H12 7.14 9.24 10.40; H13 8.82 8.84 10.40; H14 8.25 6.38 10.05; H15 6.55 6.79 10.04; H16 7.50 7.01 11.51"}, {"state": "AlF₃", "formula": "AlF₃", "bonded_neighbours_Å": {"Al1": "F4 1.63, F3 1.63, F2 1.63"}, "bader_charges_e": {"Al1": 2.6, "F4": -0.87}}, {"state": "(AlF(C₂H₅)₂)₂", "formula": "Al₂C₈H₂₀F₂", "bonded_neighbours_Å": {"Al1": "F18 1.83, F2 1.83, C10 1.95, C3 1.95", "Al17": "F18 1.83, F2 1.83, C26 1.95, C19 1.95"}, "bader_charges_e": {"Al1": 2.44, "Al17": 2.44, "F18": -0.92, "C26": -0.69}}, {"state": "Zn(C₂H₅)₂", "formula": "ZnC₄H₁₀", "bonded_neighbours_Å": {"Zn1": "C2 1.93, C9 1.93"}, "bader_charges_e": {"Zn1": 0.78, "C9": -0.31}}, {"state": "ZnF(C₂H₅)", "formula": "ZnC₂H₅F", "bonded_neighbours_Å": {"Zn1": "F2 1.74, C3 1.90"}, "bader_charges_e": {"Zn1": 0.99, "F2": -0.72, "C3": -0.27}}]}, "run_times": ["r²SCAN+rVV10 relaxation in our DFT code, with the learned potential PET-MAD choosing the steps, 18 runs (100 to 116 atoms): 39 to 307 s each on 16 vCPUs (AMD EPYC, Intel Xeon).", "r²SCAN+rVV10 single point in our DFT code, with a search for lower electronic states, 18 runs (100 to 116 atoms): 46 to 218 s each on 16 vCPUs (AMD EPYC, Intel Xeon).", "search for low forms with the learned potential PET-MAD and D3(BJ), 5 runs (100 to 116 atoms): 1,023 to 2,497 s each on 16 vCPUs (AMD EPYC, Intel Xeon).", "search for low forms with the learned potential PET-MAD and D3(BJ), 4 runs (100 to 104 atoms): 1,318 to 2,254 s each on 32 vCPUs (AMD EPYC).", "rev-vdW-DF2 single point in our DFT code, with a search for lower electronic states, 5 runs (100 to 116 atoms): 31 to 68 s each on 16 vCPUs (AMD EPYC).", "RPBE single point in our DFT code, with a search for lower electronic states, 5 runs (100 to 116 atoms): 21 to 107 s each on 16 vCPUs (AMD EPYC, Intel Xeon).", "HSE06-D3(BJ) single point in our DFT code, with a search for lower electronic states, 2 runs (100 to 104 atoms): 11 s each on one H200.", "ωB97M-V single point in our DFT code, with a search for lower electronic states, 2 runs (100 to 104 atoms): 31 to 33 s each on one H200.", "HSE06-D3(BJ) single point in our DFT code, with a search for lower electronic states, 2 runs (110 to 116 atoms): 393 to 498 s each on 16 vCPUs (Intel Xeon).", "ωB97M-V single point in our DFT code, with a search for lower electronic states, 2 runs (110 to 116 atoms): 529 to 668 s each on 16 vCPUs (AMD EPYC).", "search for a molecule's low forms with the learned potential OrbMol-v2, 7 runs (2 to 31 atoms): 11 to 212 s each on 8 vCPUs (AMD EPYC, Intel Xeon).", "r²SCAN+rVV10 relaxation of a molecule in our DFT code, with the learned potential OrbMol-v2 choosing the steps, 7 runs (2 to 32 atoms): 12 to 97 s each on 16 vCPUs (AMD EPYC).", "r²SCAN+rVV10 single point of a molecule in our DFT code, with a search for lower electronic states, 6 runs (2 to 16 atoms): 29 to 80 s each on 8 vCPUs (AMD EPYC).", "rev-vdW-DF2 single point of a molecule in our DFT code, with a search for lower electronic states, 6 runs (2 to 16 atoms): 18 to 55 s each on 8 vCPUs (AMD EPYC).", "RPBE single point of a molecule in our DFT code, with a search for lower electronic states, 6 runs (2 to 16 atoms): 9 to 28 s each on 8 vCPUs (AMD EPYC).", "HSE06-D3(BJ) single point of a molecule in our DFT code, with a search for lower electronic states, 3 runs (2 to 8 atoms): 19 to 24 s each on 8 vCPUs (AMD EPYC).", "ωB97M-V single point of a molecule in our DFT code, with a search for lower electronic states, 3 runs (2 to 8 atoms): 63 to 66 s each on 8 vCPUs (AMD EPYC).", "HSE06-D3(BJ) single point in our DFT code, with a search for lower electronic states (100 atoms): 17 s on one H100.", "ωB97M-V single point in our DFT code, with a search for lower electronic states (100 atoms): 36 s on one H100.", "HSE06-D3(BJ) single point of a molecule in our DFT code, with a search for lower electronic states, 3 runs (9 to 16 atoms): 10 to 19 s each on one H200.", "ωB97M-V single point of a molecule in our DFT code, with a search for lower electronic states, 3 runs (9 to 16 atoms): 15 to 24 s each on one H200.", "r²SCAN+rVV10 single point of a molecule in our DFT code, with a search for lower electronic states (32 atoms): 60 s on 16 vCPUs (AMD EPYC).", "rev-vdW-DF2 single point of a molecule in our DFT code, with a search for lower electronic states (32 atoms): 95 s on 16 vCPUs (Intel Xeon).", "RPBE single point of a molecule in our DFT code, with a search for lower electronic states (32 atoms): 47 s on 16 vCPUs (AMD EPYC 9755).", "HSE06-D3(BJ) single point of a molecule in our DFT code, with a search for lower electronic states (32 atoms): 167 s on 16 vCPUs (AMD EPYC 9755).", "ωB97M-V single point of a molecule in our DFT code, with a search for lower electronic states (32 atoms): 483 s on 16 vCPUs (AMD EPYC 9755)."]}